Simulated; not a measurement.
{"series": "A free film of monoclinic (P2₁/c) HfO2 with (001) faces, at its crystal's own lattice, bare", "what_changes": "the thickness", "about": "These values are gathered from the members' own records, and the series may have further members that aren't given here. A pair of members is compared in the methods that have both. The methods disagree on it if two put it in opposite orders, each by more than any stated margin, and it's otherwise too close to tell if one is within that margin. Signs are counted likewise. A percentage is null where the mean size is within the margin. Agreement between methods doesn't show that they're right.", "quantities": [{"quantity": "the mean surface energy of its two faces, in J/m²", "methods_and_checks": ["Single points, in VASP unless another code is named, on r²SCAN+rVV10 structures that the learned potential PET-MAD searched, at 0 K with static nuclei. One-shot HSE06 is HSE06's energy and levels on r²SCAN+rVV10's orbitals, without self-consistency. r²SCAN+rVV10's bare surface energies, as means over Wulff shapes, against 17 measured on oxides, nearly all by calorimetry on powders: 28% off on average (our mark is 25%), and 7 are too large in size; the changes between them are 79% off (mark 50%), and 37 of 49 go the right way. This missed our marks. The measurements disagree too: monoclinic ZrO2 has 3.45 J/m² by its heat of solution (Radha et al., 2009), and 1.93 by that of adsorbing water (Drazin and Castro, 2015). r²SCAN+rVV10's shifts of the outer atoms, against 18 from diffraction on TiO2, Al2O3, MgO and ZnO: 64% off on average (our mark is 40%), and 12 are too large in size; 16 of 18 have the right sign. This missed our marks. A search with twice the effort, from another seed, found a lower form, by over 0.02 J/m², in 0 of 40 bare films that keep their phase. The largest gain was 0.00 J/m², or 0% of their mean surface energy. The records give the forms so found, but a film with no such start may have missed as much."], "members": [{"member": "2 layers", "note": "A film that we count as having left this phase is 0.49 J/m² lower in r²SCAN+rVV10. Any faces with which it leaves its phase are passed over, so its faces needn't be those that it has at other thicknesses.", "r²SCAN+rVV10": 2.244, "r²SCAN": 2.011, "PBEsol": 1.905, "LDA": 2.168, "one-shot HSE06": 1.861, "HSE06": 1.856}, {"member": "3 layers", "note": "A film that we count as having left this phase is 0.32 J/m² lower in r²SCAN+rVV10. Any faces with which it leaves its phase are passed over, so its faces needn't be those that it has at other thicknesses.", "r²SCAN+rVV10": 2.239, "r²SCAN": 1.989, "PBEsol": 1.887, "LDA": 2.16, "one-shot HSE06": 1.836, "HSE06": 1.831}, {"member": "4 layers", "r²SCAN+rVV10": 2.001, "r²SCAN": 1.741, "PBEsol": 1.676, "LDA": 1.964, "one-shot HSE06": 1.591, "HSE06": 1.587}, {"member": "5 layers", "r²SCAN+rVV10": 2.025, "r²SCAN": 1.761, "PBEsol": 1.694, "LDA": 1.982, "one-shot HSE06": 1.611, "HSE06": 1.607}, {"member": "6 layers", "r²SCAN+rVV10": 2.033, "r²SCAN": 1.767, "PBEsol": 1.699, "LDA": 1.988, "one-shot HSE06": 1.617, "HSE06": 1.612}, {"member": "7 layers", "r²SCAN+rVV10": 2.038, "r²SCAN": 1.771, "PBEsol": 1.702, "LDA": 1.992, "one-shot HSE06": 1.62, "HSE06": 1.616, "PBEsol in Quantum ESPRESSO": 1.693}, {"member": "8 layers", "r²SCAN+rVV10": 2.039, "r²SCAN": 1.773, "PBEsol": 1.702, "LDA": 1.985, "one-shot HSE06": 1.621, "HSE06": 1.616}, {"member": "12 layers", "r²SCAN+rVV10": 2.039, "r²SCAN": 1.773, "PBEsol": 1.702, "LDA": 1.984, "one-shot HSE06": 1.622}], "agreement": {"margin": 0.02, "all methods": {"on_each_member's_sign": {"agree": 8, "disagree": 0}, "on_each_pair's_order": {"agree": 15, "disagree": 0, "too_close_to_tell": 13}}, "r²SCAN against r²SCAN+rVV10": {"on_each_member's_sign": {"agree": 8, "disagree": 0}, "on_each_pair's_order": {"agree": 16, "disagree": 0, "too_close_to_tell": 12}, "mean_difference": -0.259, "mean_absolute_difference_as_percent_of_the_mean_size": 12.4, "mean_absolute_difference_in_changes_between_members_as_percent_of_their_mean_size": 12.1}, "PBEsol against r²SCAN+rVV10": {"on_each_member's_sign": {"agree": 8, "disagree": 0}, "on_each_pair's_order": {"agree": 16, "disagree": 0, "too_close_to_tell": 12}, "mean_difference": -0.336, "mean_absolute_difference_as_percent_of_the_mean_size": 16.2, "mean_absolute_difference_in_changes_between_members_as_percent_of_their_mean_size": 8.6}, "LDA against r²SCAN+rVV10": {"on_each_member's_sign": {"agree": 8, "disagree": 0}, "on_each_pair's_order": {"agree": 15, "disagree": 0, "too_close_to_tell": 13}, "mean_difference": -0.0544, "mean_absolute_difference_as_percent_of_the_mean_size": 2.6, "mean_absolute_difference_in_changes_between_members_as_percent_of_their_mean_size": 17.8}, "one-shot HSE06 against r²SCAN+rVV10": {"on_each_member's_sign": {"agree": 8, "disagree": 0}, "on_each_pair's_order": {"agree": 16, "disagree": 0, "too_close_to_tell": 12}, "mean_difference": -0.41, "mean_absolute_difference_as_percent_of_the_mean_size": 19.7, "mean_absolute_difference_in_changes_between_members_as_percent_of_their_mean_size": 12.3}, "HSE06 against r²SCAN+rVV10": {"on_each_member's_sign": {"agree": 7, "disagree": 0}, "on_each_pair's_order": {"agree": 13, "disagree": 0, "too_close_to_tell": 8}, "mean_difference": -0.413, "mean_absolute_difference_as_percent_of_the_mean_size": 19.8, "mean_absolute_difference_in_changes_between_members_as_percent_of_their_mean_size": 12.0}}}, {"quantity": "the film's energy over the compound's usual crystal, in meV per cation", "methods_and_checks": ["Single points, in VASP unless another code is named, on r²SCAN+rVV10 structures that the learned potential PET-MAD searched, at 0 K with static nuclei. One-shot HSE06 is HSE06's energy and levels on r²SCAN+rVV10's orbitals, without self-consistency. r²SCAN+rVV10's bare surface energies, as means over Wulff shapes, against 17 measured on oxides, nearly all by calorimetry on powders: 28% off on average (our mark is 25%), and 7 are too large in size; the changes between them are 79% off (mark 50%), and 37 of 49 go the right way. This missed our marks. The measurements disagree too: monoclinic ZrO2 has 3.45 J/m² by its heat of solution (Radha et al., 2009), and 1.93 by that of adsorbing water (Drazin and Castro, 2015). r²SCAN+rVV10's shifts of the outer atoms, against 18 from diffraction on TiO2, Al2O3, MgO and ZnO: 64% off on average (our mark is 40%), and 12 are too large in size; 16 of 18 have the right sign. This missed our marks. A search with twice the effort, from another seed, found a lower form, by over 0.02 J/m², in 0 of 40 bare films that keep their phase. The largest gain was 0.00 J/m², or 0% of their mean surface energy. The records give the forms so found, but a film with no such start may have missed as much."], "members": [{"member": "2 layers", "note": "A film that we count as having left this phase is 0.49 J/m² lower in r²SCAN+rVV10. Any faces with which it leaves its phase are passed over, so its faces needn't be those that it has at other thicknesses.", "r²SCAN+rVV10": 1846.7, "r²SCAN": 1654.3, "PBEsol": 1567.1, "LDA": 1783.8, "one-shot HSE06": 1531.3, "HSE06": 1527.4}, {"member": "3 layers", "note": "A film that we count as having left this phase is 0.32 J/m² lower in r²SCAN+rVV10. Any faces with which it leaves its phase are passed over, so its faces needn't be those that it has at other thicknesses.", "r²SCAN+rVV10": 1228.0, "r²SCAN": 1090.8, "PBEsol": 1035.2, "LDA": 1184.9, "one-shot HSE06": 1007.1, "HSE06": 1004.4}, {"member": "4 layers", "r²SCAN+rVV10": 823.3, "r²SCAN": 716.2, "PBEsol": 689.4, "LDA": 808.1, "one-shot HSE06": 654.4, "HSE06": 652.7}, {"member": "5 layers", "r²SCAN+rVV10": 666.3, "r²SCAN": 579.6, "PBEsol": 557.6, "LDA": 652.3, "one-shot HSE06": 530.3, "HSE06": 528.9}, {"member": "6 layers", "r²SCAN+rVV10": 557.6, "r²SCAN": 484.7, "PBEsol": 466.0, "LDA": 545.2, "one-shot HSE06": 443.3, "HSE06": 442.1}, {"member": "7 layers", "r²SCAN+rVV10": 479.1, "r²SCAN": 416.3, "PBEsol": 400.2, "LDA": 468.2, "one-shot HSE06": 380.9, "HSE06": 379.8}, {"member": "8 layers", "r²SCAN+rVV10": 419.4, "r²SCAN": 364.7, "PBEsol": 350.0, "LDA": 408.4, "one-shot HSE06": 333.4, "HSE06": 332.5}, {"member": "12 layers", "r²SCAN+rVV10": 279.6, "r²SCAN": 243.2, "PBEsol": 233.4, "LDA": 272.0, "one-shot HSE06": 222.4}], "agreement": {"margin": 3.0, "all methods": {"on_each_member's_sign": {"agree": 8, "disagree": 0}, "on_each_pair's_order": {"agree": 28, "disagree": 0}}, "r²SCAN against r²SCAN+rVV10": {"on_each_member's_sign": {"agree": 8, "disagree": 0}, "on_each_pair's_order": {"agree": 28, "disagree": 0}, "mean_difference": -93.8, "mean_absolute_difference_as_percent_of_the_mean_size": 11.9, "mean_absolute_difference_in_changes_between_members_as_percent_of_their_mean_size": 10.2}, "PBEsol against r²SCAN+rVV10": {"on_each_member's_sign": {"agree": 8, "disagree": 0}, "on_each_pair's_order": {"agree": 28, "disagree": 0}, "mean_difference": -125.0, "mean_absolute_difference_as_percent_of_the_mean_size": 15.9, "mean_absolute_difference_in_changes_between_members_as_percent_of_their_mean_size": 15.1}, "LDA against r²SCAN+rVV10": {"on_each_member's_sign": {"agree": 8, "disagree": 0}, "on_each_pair's_order": {"agree": 28, "disagree": 0}, "mean_difference": -22.1, "mean_absolute_difference_as_percent_of_the_mean_size": 2.8, "mean_absolute_difference_in_changes_between_members_as_percent_of_their_mean_size": 3.5}, "one-shot HSE06 against r²SCAN+rVV10": {"on_each_member's_sign": {"agree": 8, "disagree": 0}, "on_each_pair's_order": {"agree": 28, "disagree": 0}, "mean_difference": -150.0, "mean_absolute_difference_as_percent_of_the_mean_size": 19.0, "mean_absolute_difference_in_changes_between_members_as_percent_of_their_mean_size": 16.8}, "HSE06 against r²SCAN+rVV10": {"on_each_member's_sign": {"agree": 7, "disagree": 0}, "on_each_pair's_order": {"agree": 21, "disagree": 0}, "mean_difference": -165.0, "mean_absolute_difference_as_percent_of_the_mean_size": 19.1, "mean_absolute_difference_in_changes_between_members_as_percent_of_their_mean_size": 16.6}}}, {"quantity": "the film's gap, in eV", "methods_and_checks": ["Single points, in VASP unless another code is named, on r²SCAN+rVV10 structures that the learned potential PET-MAD searched, at 0 K with static nuclei. One-shot HSE06 is HSE06's energy and levels on r²SCAN+rVV10's orbitals, without self-consistency. The crystals' ionisation energies in HSE06, one-shot or self-consistent, against 9 from photoemission on oxides and GaN: 7% off on average (our mark is 10%), and 3 are too large in size; the changes between them are 71% off (mark 50%), and 24 of 27 go the right way. This missed our marks. A search with twice the effort, from another seed, found a lower form, by over 0.02 J/m², in 0 of 40 bare films that keep their phase. The largest gain was 0.00 J/m², or 0% of their mean surface energy. The records give the forms so found, but a film with no such start may have missed as much. One-shot gaps are wider than self-consistent ones by 10% in TiO2, 32% in CeO2, and within 5% of them in our other compounds that had both."], "members": [{"member": "2 layers", "note": "A film that we count as having left this phase is 0.49 J/m² lower in r²SCAN+rVV10. Any faces with which it leaves its phase are passed over, so its faces needn't be those that it has at other thicknesses.", "r²SCAN+rVV10": 3.89, "one-shot HSE06": 5.0, "HSE06": 4.86}, {"member": "3 layers", "note": "A film that we count as having left this phase is 0.32 J/m² lower in r²SCAN+rVV10. Any faces with which it leaves its phase are passed over, so its faces needn't be those that it has at other thicknesses.", "r²SCAN+rVV10": 4.1, "one-shot HSE06": 5.24, "HSE06": 5.09}, {"member": "4 layers", "r²SCAN+rVV10": 4.19, "one-shot HSE06": 5.4, "HSE06": 5.27}, {"member": "5 layers", "r²SCAN+rVV10": 4.18, "one-shot HSE06": 5.39, "HSE06": 5.26}, {"member": "6 layers", "r²SCAN+rVV10": 4.18, "one-shot HSE06": 5.39, "HSE06": 5.26}, {"member": "7 layers", "r²SCAN+rVV10": 4.18, "one-shot HSE06": 5.38, "HSE06": 5.25}, {"member": "8 layers", "r²SCAN+rVV10": 4.18, "one-shot HSE06": 5.39, "HSE06": 5.25}, {"member": "12 layers", "r²SCAN+rVV10": 4.19, "one-shot HSE06": 5.39}], "agreement": {"margin": 0.05, "all methods": {"on_each_member's_sign": {"agree": 8, "disagree": 0}, "on_each_pair's_order": {"agree": 13, "disagree": 0, "too_close_to_tell": 15}}, "one-shot HSE06 against r²SCAN+rVV10": {"on_each_member's_sign": {"agree": 8, "disagree": 0}, "on_each_pair's_order": {"agree": 13, "disagree": 0, "too_close_to_tell": 15}, "mean_difference": 1.19, "mean_absolute_difference_as_percent_of_the_mean_size": 28.7, "mean_absolute_difference_in_changes_between_members_as_percent_of_their_mean_size": 42.7}, "HSE06 against r²SCAN+rVV10": {"on_each_member's_sign": {"agree": 7, "disagree": 0}, "on_each_pair's_order": {"agree": 11, "disagree": 0, "too_close_to_tell": 10}, "mean_difference": 1.05, "mean_absolute_difference_as_percent_of_the_mean_size": 25.4, "mean_absolute_difference_in_changes_between_members_as_percent_of_their_mean_size": 49.1}}}, {"quantity": "the crystal's ionisation energy through the film's faces, as their mean, in eV", "methods_and_checks": ["Single points, in VASP unless another code is named, on r²SCAN+rVV10 structures that the learned potential PET-MAD searched, at 0 K with static nuclei. One-shot HSE06 is HSE06's energy and levels on r²SCAN+rVV10's orbitals, without self-consistency. The crystals' ionisation energies in HSE06, one-shot or self-consistent, against 9 from photoemission on oxides and GaN: 7% off on average (our mark is 10%), and 3 are too large in size; the changes between them are 71% off (mark 50%), and 24 of 27 go the right way. This missed our marks. A search with twice the effort, from another seed, found a lower form, by over 0.02 J/m², in 0 of 40 bare films that keep their phase. The largest gain was 0.00 J/m², or 0% of their mean surface energy. The records give the forms so found, but a film with no such start may have missed as much. One-shot gaps are wider than self-consistent ones by 10% in TiO2, 32% in CeO2, and within 5% of them in our other compounds that had both."], "members": [{"member": "2 layers", "note": "A film that we count as having left this phase is 0.49 J/m² lower in r²SCAN+rVV10. Any faces with which it leaves its phase are passed over, so its faces needn't be those that it has at other thicknesses.", "r²SCAN+rVV10": 7.42, "one-shot HSE06": 8.16, "HSE06": 8.15}, {"member": "3 layers", "note": "A film that we count as having left this phase is 0.32 J/m² lower in r²SCAN+rVV10. Any faces with which it leaves its phase are passed over, so its faces needn't be those that it has at other thicknesses.", "r²SCAN+rVV10": 7.74, "one-shot HSE06": 8.48, "HSE06": 8.46}, {"member": "4 layers", "r²SCAN+rVV10": 7.8, "one-shot HSE06": 8.54, "HSE06": 8.52}, {"member": "5 layers", "r²SCAN+rVV10": 7.78, "one-shot HSE06": 8.52, "HSE06": 8.5}, {"member": "6 layers", "r²SCAN+rVV10": 7.78, "one-shot HSE06": 8.52, "HSE06": 8.5}, {"member": "7 layers", "r²SCAN+rVV10": 7.77, "one-shot HSE06": 8.5, "HSE06": 8.49}, {"member": "8 layers", "r²SCAN+rVV10": 7.75, "one-shot HSE06": 8.49, "HSE06": 8.47}, {"member": "12 layers", "r²SCAN+rVV10": 7.74, "one-shot HSE06": 8.48}], "agreement": {"margin": 0.05, "all methods": {"on_each_member's_sign": {"agree": 8, "disagree": 0}, "on_each_pair's_order": {"agree": 9, "disagree": 0, "too_close_to_tell": 19}}, "one-shot HSE06 against r²SCAN+rVV10": {"on_each_member's_sign": {"agree": 8, "disagree": 0}, "on_each_pair's_order": {"agree": 9, "disagree": 0, "too_close_to_tell": 19}, "mean_difference": 0.739, "mean_absolute_difference_as_percent_of_the_mean_size": 9.6, "mean_absolute_difference_in_changes_between_members_as_percent_of_their_mean_size": 2.3}, "HSE06 against r²SCAN+rVV10": {"on_each_member's_sign": {"agree": 7, "disagree": 0}, "on_each_pair's_order": {"agree": 7, "disagree": 0, "too_close_to_tell": 14}, "mean_difference": 0.721, "mean_absolute_difference_as_percent_of_the_mean_size": 9.3, "mean_absolute_difference_in_changes_between_members_as_percent_of_their_mean_size": 2.4}}}, {"quantity": "the mean surface stress, in N/m", "methods_and_checks": ["Single points, in VASP unless another code is named, on r²SCAN+rVV10 structures that the learned potential PET-MAD searched, at 0 K with static nuclei. One-shot HSE06 is HSE06's energy and levels on r²SCAN+rVV10's orbitals, without self-consistency. It hasn't been checked against measurements. A search with twice the effort, from another seed, found a lower form, by over 0.02 J/m², in 0 of 40 bare films that keep their phase. The largest gain was 0.00 J/m², or 0% of their mean surface energy. The records give the forms so found, but a film with no such start may have missed as much."], "members": [{"member": "2 layers", "note": "A film that we count as having left this phase is 0.49 J/m² lower in r²SCAN+rVV10. Any faces with which it leaves its phase are passed over, so its faces needn't be those that it has at other thicknesses.", "r²SCAN+rVV10": 1.94}, {"member": "3 layers", "note": "A film that we count as having left this phase is 0.32 J/m² lower in r²SCAN+rVV10. Any faces with which it leaves its phase are passed over, so its faces needn't be those that it has at other thicknesses.", "r²SCAN+rVV10": 2.18}, {"member": "4 layers", "r²SCAN+rVV10": 3.58}, {"member": "5 layers", "r²SCAN+rVV10": 3.67}, {"member": "6 layers", "r²SCAN+rVV10": 3.75}, {"member": "7 layers", "r²SCAN+rVV10": 3.76}, {"member": "8 layers", "r²SCAN+rVV10": 3.6}, {"member": "12 layers", "r²SCAN+rVV10": 3.56}]}]}